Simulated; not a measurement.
{"material": "amorphous Sb₅₅P₈Se₂₅S₁₂", "family": "selector and phase-change alloys", "design": {"base": "Sb", "second": "P", "second_percent": 8, "third": "Se", "third_percent": 25, "fourth": "S", "fourth_percent": 12}, "nominal_atomic_percent": {"P": 8.0, "S": 12.0, "Sb": 55.0, "Se": 25.0}, "method": "One cell of this glass, which learned potentials quenched from the melt and DFT then relaxed. One cell's values scatter about the glass's. The melts were cooled under a load, which was chosen to bring six trial glasses near their measured densities. So fast a quench leaves more disorder than a real glass has, and the composition may really crystallise or unmix. The cells were relaxed in r²SCAN+rVV10 at one k-point, without spin, first by VASP and then more tightly by our DFT code, which moved this cell's atoms by up to 0.76 Å. The density, the neighbours, the spectrum and HSE06's levels are our DFT code's, of the cells as it left them. The moduli, the formation energy and any dielectric constant are VASP's, of the cells as VASP had left them. A cell counts as relaxed if no force is over 0.15 eV/Å. A learned potential proposes how the ions follow a strain or a field, and directions in which it slides are pinned. That can leave one cell's modulus a fifth too high. The moduli are Voigt's averages, an upper bound. Neighbours are counted within 0.4 Å of the sum of their covalent radii but not across four-membered rings, and their means are over the atoms. The mean bond length averages each kind of bond's median. The formation energy is from the elements' crystals and molecules, whose runs had their own cutoff and k-meshes, with no correction. The electrons' responses are plain r²SCAN's. The spectrum is our DFT code's, of independent electrons on a 2×2×2 mesh, with the empty bands raised by HSE06's shift. Tauc's line is fitted where α is 100,000 to 400,000 per cm. The index is at 1550 nm, from that spectrum alone. The index leaves out the defects' absorption, below the Tauc gap or under 0.25 eV in r²SCAN. A nearly gapless cell's index can be a fifth from the others'. In plain r²SCAN this cell's gap is 0.29 eV at Γ, but 0.06 eV on the spectrum's mesh, so a gap at Γ overstates its band gap.", "check_against_measurements": {"summary": "Against measurements on chalcogenide films and glasses, this method's mean error, and its root-mean-square error in a change, were: density 3% low and 4% (32 cases, and 1 with no value); Young's modulus 14% low and 20% (32 cases); index 7% high and 11% (18 cases); dielectric constant κ 4% high and 24% (8 cases, and 2 with no value); Tauc gap 22% low and 29% (27 cases). Over amorphous materials of all sorts, they were 1% high and 2% for 50 bond lengths, and 1% high and 13% for 53 coordination numbers. Between like materials the Tauc gap did no better than predicting no change. There were too few cases to judge dielectric constant κ. No formation energy or thermal conductivity was compared. The check didn't have our DFT code's relaxation, spectra and levels, so the errors with those are untested.", "properties": {"density": {"bar": "met", "least_change_taken_as_resolved": "10%"}, "Young's modulus": {"bar": "missed, with an error in a change of 20%, against a bar of 13% and 44% for predicting no change", "least_change_taken_as_resolved": "22%"}, "refractive index": {"bar": "missed, with an error in a change of 11%, against a bar of 3.5% and 22% for predicting no change", "least_change_taken_as_resolved": "13%"}, "mean bond length": {"bar": "missed, with an error in a change of 2.7% among films, against a bar of 2% and 22% for predicting no change", "least_change_taken_as_resolved": "4%"}, "mean coordination number": {"bar": "missed, with an error in a change of 13% (15% among films), against a bar of 10% and 69% for predicting no change", "least_change_taken_as_resolved": "17%"}}, "failed": {"Tauc gap, between like materials": "an error in a change of 29%, against a bar of 9% and 24% for predicting no change"}}, "atoms_in_the_cell": {"P": 8, "S": 12, "Sb": 54, "Se": 25}, "density_g_per_cm3": 5.333, "youngs_modulus_gpa": null, "mean_coordination": 2.808, "mean_bond_length_angstrom": 2.681, "formation_energy_ev_per_atom": -0.034, "refractive_index": 4.773, "tauc_gap_ev": 0.438, "bulk_modulus_gpa": null, "shear_modulus_gpa": null, "hse06_gap_between_levels_at_gamma_ev": 0.408, "failures": ["It gave no response to a field. As VASP had left it, its gap in r²SCAN is under 0.25 eV, which is too narrow for a finite field."], "structure_from_the_learned_potential": {"cubic_cell_side_angstrom": 14.096, "positions_angstrom": {"P": [[0.61, 11.725, 10.579], [9.532, 9.836, 6.501], [13.254, 10.156, 10.069], [10.101, 11.322, 9.893], [12.026, 11.426, 8.721], [11.012, 8.894, 7.859], [9.894, 9.109, 9.769], [11.113, 10.86, 5.317]], "S": [[12.11, 1.213, 7.461], [13.059, 5.797, 10.784], [4.552, 0.173, 7.153], [11.609, 1.426, 3.615], [0.082, 8.744, 8.786], [4.555, 7.578, 10.545], [6.437, 10.997, 8.141], [11.092, 12.895, 5.925], [9.761, 6.734, 12.779], [5.274, 0.051, 1.225], [6.983, 7.142, 7.892], [6.305, 3.816, 0.321]], "Sb": [[12.452, 3.23, 8.811], [4.647, 7.776, 7.076], [13.934, 10.191, 5.752], [7.674, 6.041, 4.787], [11.409, 8.829, 1.436], [2.746, 6.417, 0.095], [4.418, 13.291, 9.445], [2.29, 11.87, 2.427], [2.654, 10.995, 9.13], [8.029, 10.343, 12.789], [13.231, 4.507, 13.253], [0.723, 11.586, 13.249], [5.098, 8.774, 2.652], [5.101, 13.936, 3.73], [4.859, 3.704, 6.114], [3.917, 4.465, 9.993], [3.357, 4.422, 2.082], [10.608, 6.369, 7.076], [7.243, 1.787, 13.368], [0.477, 4.97, 2.839], [11.29, 7.57, 4.464], [12.956, 1.68, 11.232], [6.505, 2.41, 4.054], [6.198, 8.153, 14.047], [2.437, 0.79, 10.804], [6.094, 10.341, 5.769], [2.424, 2.382, 0.147], [11.621, 8.362, 11.672], [8.741, 7.423, 1.177], [0.759, 14.041, 3.542], [5.652, 5.555, 12.701], [8.709, 11.978, 7.748], [11.37, 3.413, 5.103], [3.741, 9.709, 11.55], [9.603, 14.038, 4.22], [11.298, 5.201, 2.825], [9.274, 1.191, 8.741], [13.525, 5.651, 7.076], [10.167, 11.052, 2.878], [5.085, 11.85, 0.331], [2.71, 1.709, 6.54], [6.45, 3.85, 8.625], [11.323, 13.568, 0.145], [1.002, 12.886, 6.235], [4.828, 6.418, 4.461], [8.479, 4.727, 2.323], [10.3, 0.712, 11.557], [13.478, 13.713, 9.128], [8.13, 5.788, 11.132], [1.076, 6.914, 10.243], [10.81, 2.154, 1.138], [0.013, 10.156, 2.829], [7.015, 8.263, 10.097], [3.319, 11.446, 5.148]], "Se": [[6.358, 12.202, 12.096], [2.665, 8.482, 1.741], [1.504, 4.021, 12.393], [7.727, 11.061, 1.13], [12.523, 12.286, 2.546], [6.889, 1.544, 9.781], [9.906, 3.723, 8.903], [13.884, 7.242, 4.883], [8.508, 0.879, 1.437], [7.354, 12.139, 4.485], [4.272, 2.197, 12.025], [3.007, 12.722, 12.801], [9.517, 2.975, 12.604], [2.923, 1.481, 3.662], [14.016, 3.577, 5.4], [11.22, 10.376, 13.349], [1.405, 8.657, 12.222], [2.356, 9.095, 5.482], [3.084, 5.765, 7.673], [8.426, 1.753, 5.734], [13.973, 2.843, 1.37], [8.194, 8.375, 3.709], [13.822, 13.974, 13.601], [0.057, 6.621, 0.539], [2.063, 2.782, 8.996]]}}, "structure_relaxed_by_dft": {"cubic_cell_side_angstrom": 14.193, "positions_angstrom": {"P": [[0.681, 11.89, 10.676], [9.664, 9.814, 6.552], [13.454, 10.254, 10.205], [10.243, 11.24, 10.007], [12.165, 11.456, 8.801], [11.171, 8.824, 7.899], [10.092, 9.028, 9.821], [11.176, 10.923, 5.358]], "S": [[12.306, 1.255, 7.49], [12.896, 6.192, 10.834], [4.523, 0.332, 7.222], [11.647, 1.435, 3.565], [0.303, 8.92, 8.908], [4.619, 7.826, 10.39], [6.531, 11.004, 8.247], [11.127, 12.986, 5.955], [9.967, 6.726, 12.915], [5.382, 0.026, 1.348], [7.043, 7.064, 7.975], [6.554, 3.82, 0.09]], "Sb": [[12.526, 3.184, 8.956], [4.666, 7.744, 7.179], [14.073, 10.176, 5.874], [7.735, 6.047, 4.736], [11.348, 8.971, 1.328], [3.124, 6.638, 13.999], [4.344, 13.537, 9.49], [2.356, 11.849, 2.548], [2.619, 11.234, 9.134], [8.014, 10.262, 13.144], [13.177, 4.5, 13.837], [0.922, 11.797, 13.321], [5.046, 8.65, 2.647], [5.093, 14.122, 3.83], [4.939, 3.733, 6.175], [3.875, 4.457, 10.082], [3.683, 4.486, 1.637], [10.6, 6.403, 7.082], [7.36, 1.704, 13.336], [1.159, 5.469, 2.668], [11.318, 7.638, 4.554], [12.889, 1.334, 11.374], [6.477, 2.476, 4.057], [5.698, 7.986, 14.071], [2.333, 0.889, 10.833], [6.148, 10.434, 5.861], [2.319, 2.531, 0.003], [11.706, 8.293, 11.867], [8.696, 7.649, 1.218], [0.79, 14.099, 3.437], [6.057, 5.422, 12.472], [8.841, 11.93, 7.852], [11.428, 3.377, 5.184], [3.784, 9.856, 11.482], [9.651, 0.009, 4.263], [11.409, 5.239, 2.985], [9.429, 1.127, 8.784], [13.503, 5.592, 7.296], [10.374, 11.249, 2.888], [5.171, 11.937, 0.371], [2.652, 1.809, 6.489], [6.459, 3.833, 8.785], [11.207, 13.646, 0.277], [1.038, 13.13, 6.16], [4.874, 6.345, 4.549], [8.693, 4.927, 2.244], [10.238, 0.343, 11.547], [13.545, 13.715, 9.156], [8.511, 5.876, 11.058], [0.978, 6.973, 10.371], [10.842, 2.167, 1.051], [0.161, 10.06, 3.011], [7.173, 8.315, 10.102], [3.315, 11.549, 5.298]], "Se": [[6.577, 12.302, 12.335], [2.538, 8.104, 1.921], [1.083, 3.998, 12.399], [7.59, 10.974, 1.362], [12.813, 12.152, 2.459], [7.0, 1.508, 9.815], [9.955, 3.65, 8.897], [13.861, 7.47, 5.118], [8.563, 0.868, 1.375], [7.356, 12.303, 4.653], [4.171, 2.321, 12.02], [3.085, 13.102, 12.95], [9.632, 2.731, 12.516], [2.949, 1.564, 3.594], [14.012, 3.812, 5.439], [10.804, 10.578, 13.437], [1.545, 8.772, 12.324], [2.39, 9.141, 5.637], [2.971, 5.878, 7.758], [8.46, 1.906, 5.716], [14.179, 3.109, 1.634], [8.106, 8.452, 3.741], [13.777, 14.031, 13.701], [14.119, 6.708, 0.617], [1.983, 2.859, 9.001]]}}, "structure_as_vasp_had_left_it": {"cubic_cell_side_angstrom": 14.172, "positions_angstrom": {"P": [[0.688, 11.827, 10.7], [9.648, 9.88, 6.547], [13.408, 10.238, 10.217], [10.243, 11.31, 9.968], [12.174, 11.464, 8.783], [11.148, 8.905, 7.881], [10.042, 9.104, 9.78], [11.162, 10.968, 5.338]], "S": [[12.36, 1.214, 7.498], [13.07, 5.926, 10.964], [4.549, 0.226, 7.259], [11.596, 1.416, 3.511], [0.192, 8.812, 8.949], [4.601, 7.805, 10.269], [6.546, 11.011, 8.268], [11.061, 13.02, 5.933], [9.951, 6.759, 12.876], [5.414, 0.023, 1.346], [7.062, 7.06, 7.86], [6.339, 3.899, 0.156]], "Sb": [[12.589, 3.211, 8.891], [4.668, 7.728, 7.085], [14.024, 10.227, 5.95], [7.728, 5.82, 4.552], [11.437, 8.931, 1.351], [2.745, 6.574, 0.143], [4.345, 13.456, 9.551], [2.303, 11.89, 2.594], [2.615, 11.157, 9.165], [7.858, 10.126, 12.983], [13.225, 4.622, 13.425], [0.887, 11.742, 13.346], [5.133, 8.734, 2.588], [5.118, 14.087, 3.829], [4.839, 3.755, 6.149], [3.947, 4.422, 10.096], [3.353, 4.509, 2.097], [10.642, 6.447, 7.015], [7.282, 1.808, 13.376], [0.542, 5.108, 2.939], [11.326, 7.671, 4.481], [12.855, 1.474, 11.357], [6.418, 2.503, 4.05], [5.614, 8.093, 13.901], [2.356, 0.883, 10.897], [6.162, 10.395, 5.902], [2.301, 2.507, 0.223], [11.68, 8.378, 11.798], [8.73, 7.688, 1.172], [0.718, 14.084, 3.572], [6.002, 5.523, 12.47], [8.833, 12.016, 7.817], [11.367, 3.352, 5.165], [3.79, 9.745, 11.547], [9.577, 0.005, 4.203], [11.412, 5.239, 2.955], [9.444, 1.182, 8.714], [13.597, 5.653, 7.104], [10.347, 11.25, 2.851], [5.176, 11.907, 0.415], [2.713, 1.747, 6.586], [6.475, 3.832, 8.678], [11.197, 13.591, 0.196], [1.031, 12.988, 6.294], [4.873, 6.379, 4.383], [8.74, 4.891, 1.991], [10.197, 0.46, 11.525], [13.565, 13.739, 9.203], [8.488, 5.852, 11.045], [1.087, 6.891, 10.371], [10.868, 2.13, 1.018], [0.114, 10.102, 3.059], [7.171, 8.29, 10.01], [3.333, 11.501, 5.333]], "Se": [[6.406, 12.181, 12.253], [2.612, 8.439, 1.95], [1.372, 4.056, 12.458], [7.689, 10.971, 1.223], [12.783, 12.202, 2.522], [7.034, 1.536, 9.765], [10.013, 3.712, 8.808], [13.945, 7.361, 5.005], [8.536, 0.949, 1.391], [7.376, 12.238, 4.645], [4.233, 2.328, 11.986], [3.04, 13.093, 13.04], [9.544, 2.839, 12.501], [2.929, 1.484, 3.631], [14.059, 3.61, 5.378], [11.023, 10.446, 13.376], [1.535, 8.647, 12.342], [2.363, 9.134, 5.689], [2.981, 5.858, 7.696], [8.465, 1.935, 5.687], [14.062, 2.925, 1.47], [8.337, 8.284, 3.822], [13.746, 13.998, 13.667], [14.117, 6.715, 0.568], [2.026, 2.85, 9.004]]}}, "notes_on_the_results": {"why_null": "Values of youngs_modulus_gpa, bulk_modulus_gpa and shear_modulus_gpa that aren't known to be sound are left out."}, "run_times": ["melt and quench on a learned NEP in LAMMPS, and an anneal on PET-MAD-S 1.6, 6 runs (99 to 101 atoms): 752 to 999 s each on 4 vCPUs (AMD EPYC, Intel Xeon).", "r²SCAN+rVV10 relaxation in our DFT code, 6 runs (99 to 101 atoms): 85 to 528 s each on 8 vCPUs (AMD EPYC, Intel Xeon).", "r²SCAN optical spectrum and HSE06 levels in our DFT code, 6 runs (99 to 101 atoms): 130 to 253 s each on 16 vCPUs (AMD EPYC, Intel Xeon)."]}